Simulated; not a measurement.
{"formula": "Cs2LaCeS4", "space_group": "P-3m1", "property": "relaxed structure and formation energy", "method": {"name": "r²SCAN+rVV10", "program": "dft"}, "notes": ["A learned potential took the relaxation's first steps, and DFT finished it. No distortion of lower symmetry was looked for, except any that an order of spins or orbitals brings, so the crystal may be unstable against one.", "The hull is built from a list of measured and predicted phases of these elements, in the same method. Most of those were relaxed by a learned potential and then loosely by DFT, which in a few left the potential's cell as it was.", "A label such as S1 counts that element's sites, in the structure's order.", "The formation energy is relative to bcc Cs, double hcp La, fcc Ce and orthorhombic S₈.", "Our list of phases has no other structure of this formula, so none was compared.", "r²SCAN leaves the 4f electron of trivalent Ce at the Fermi level, which can make an insulator a metal. A partly filled 4f shell has several states in r²SCAN, and a calculation can end in one that is up to 0.1 eV per atom above the lowest.", "Beside the open 4f shell of trivalent Ce, Eu or Yb, the gap in r²SCAN+rVV10 usually opens at the 4f levels, and was 4 to 8 times too narrow in our tests on five oxides.", "r²SCAN+rVV10 can choose the wrong magnetic order, or give one to a crystal that really has none.", "The moment on Ce is the spin alone, without the orbital moment, which opposes the spin and is usually larger."], "caution": "Some of these results are doubtful; see the notes after them.", "values": {"formation_energy_eV_per_atom": -2.163, "energy_above_hull_meV_per_atom": 1, "cohesive_energy_eV_per_atom": 4.97, "band_gap_eV": 0.74, "gap_is_direct": false, "least_direct_gap_eV": 0.76, "density_g_per_cm3": 4.39, "volume_Å3_per_atom": 31.81, "magnetic_order": "ferromagnetic", "kind_of_order_is_decided_in_this_method": false, "net_moment_μB_per_formula_unit": 1.0, "dimensions_of_bonding": 3, "is_polar": false, "nearest_neighbours_Å": {"Ce–S": 2.89, "La–S": 2.91, "Cs–S": 3.51}, "neighbours": {"Cs": "6 S at 3.51 Å [CsS₆ trigonal prism]", "La": "6 S at 2.91 Å [LaS₆ octahedron, angles 85 to 95°]", "Ce": "6 S at 2.89 Å [CeS₆ octahedron, angles 84 to 96°]", "S1": "3 Ce at 2.89 Å and 3 Cs at 3.51 Å", "S2": "3 La at 2.91 Å and 3 Cs at 3.51 Å"}, "lowest_mixture_of_other_formulas": [{"formula": "CsCeS2", "space_group": "P6_3/mmc", "share_of_atoms": 0.5, "formation_energy_eV_per_atom": -2.132, "structure_is_by_analogy": true}, {"formula": "CsLaS2", "space_group": "P6_3/mmc", "share_of_atoms": 0.5, "formation_energy_eV_per_atom": -2.196, "structure_is_by_analogy": true}], "energy_above_that_mixture_meV_per_atom": 1}, "structure": {"cell": {"a": 4.281, "c": 16.034}, "sites": [["Cs", "2d", "1/3", "2/3", 0.2512], ["La", "1a", 0, 0, 0], ["Ce", "1b", 0, 0, 0.5], ["S", "2d", "1/3", "2/3", 0.5932], ["S", "2d", "1/3", "2/3", 0.9043]], "relaxed_in": "r²SCAN+rVV10", "before_relaxation": {"source": "a calculated one from the Open Quantum Materials Database", "space_group": "P-3m1", "cell": {"a": 4.323, "c": 16.162}, "sites": [["Cs", "2d", "1/3", "2/3", 0.2497], ["La", "1a", 0, 0, 0], ["Ce", "1b", 0, 0, 0.5], ["S", "2d", "1/3", "2/3", 0.5948], ["S", "2d", "1/3", "2/3", 0.9059]]}}, "notes_on_the_results": {"notes": ["Another state ties with parallel spins, which are shown by convention.", "The lowest orders that were compared lie within 1 meV per magnetic atom of each other, so in this method the crystal would order only below about 10 K, if at all, unless other pairs of spins couple more strongly.", "Through its 6 S, La shares edges with 6 La. Through its 6 S, Ce shares edges with 6 Ce. That count leaves out Cs.", "The magnetic order is undecided, since the lowest states are too close to rank with confidence.", "The band gap is indirect, from K to M. Both edges of the gap belong to the majority spin. The least direct gap within one spin lies at M."], "on_the_method": {"known_error": "On compounds with a large volume per atom in our tests, it missed measured formation enthalpies by 0.06 eV per atom and volumes by 1.7% on average. Its competing phases and elements may have used any of our builds. Put on one zero, their energies agreed within 0.13 meV per atom in nine of ten, but about one magnetic run in fifty ended in another state."}}, "run_times": {"relaxation_and_ground_state": ["The learned potential PET-MAD, first guess at the structure, which DFT may not use (8 atoms): 10 s on 4 vCPUs (AMD EPYC).", "r²SCAN+rVV10 single point, 4 runs (spin-polarised): from 27 s (8 atoms, 96 k-points, light settings) to 56 s (8 atoms, 54 k-points) on 4 vCPUs (AMD EPYC), summing to 2.5 min.", "r²SCAN+rVV10 single point, 6 runs (spin-polarised): from 19 s (16 atoms, 36 k-points, light settings) to 2.2 min (32 atoms, 72 k-points) on 16 vCPUs (AMD EPYC), summing to 4.7 min.", "r²SCAN+rVV10 relaxation (8 atoms, 98 k-points, spin-polarised, 6 steps): 66 s on 16 vCPUs (AMD EPYC).", "r²SCAN+rVV10 single point (8 atoms, 72 k-points, light settings): 5 s on 4 vCPUs (AMD EPYC).", "r²SCAN+rVV10 single point with band energies, 3 runs (8 atoms, 288 k-points, spin-polarised): from 36 s (bands at 15 k-points) to 41 s (bands at 96 k-points) on 16 vCPUs (AMD EPYC), summing to 1.9 min.", "Together these used 2.2 vCPU-hours."]}}